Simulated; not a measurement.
{"formula": "SrTi3(BO3)4", "space_group": "C2", "property": "refractive index and optical absorption", "method": {"name": "r²SCAN+U by independent particles, moved to HSE06's gap, without excitons, local fields, phonons or spin–orbit coupling", "program": "dft", "known_error": "We have no test on magnets, and in our tests on 54 other crystals with direct gaps over 1.2 eV, it missed the refractive index measured below the gap by 3% on average."}, "notes": ["HSE06 can hold up moments and open a false gap in a compound that is really a metal, as many with one d electron or a mixed valence are.", "The onsets share the error of HSE06's gap. In our tests on seven magnetic oxides of Ti or V, HSE06's gap was 0.9 to 2.2 eV wider than the measured one.", "The remaining notes are on the crystal's structure and ground state.", "r²SCAN+U can choose the wrong magnetic order, or give one to a crystal that really has none.", "A U can give moments to a compound with one d electron that really has none, as it does the metal SrVO₃, and VO₂, whose ions really pair.", "With a U, an order of the d orbitals can distort a crystal far more than it really does."], "caution": "Some of these results are doubtful; see the notes after them.", "structure": {"cell": {"a": 7.695, "b": 9.563, "c": 6.2, "beta": 112.9}, "sites": [["Sr", "2a", 0, 0, 0], ["Ti", "2a", 0, 0.438, 0], ["Ti", "4c", 0.226, 0.7671, 0.5553], ["B", "2b", 0, 0.0463, 0.5], ["B", "2b", 0, 0.4902, 0.5], ["B", "4c", 0.2194, 0.7152, 0.0607], ["O", "2b", 0, 0.6319, 0.5], ["O", "2b", 0, 0.9011, 0.5], ["O", "4c", 0.0602, 0.4176, 0.3464], ["O", "4c", 0.096, 0.1143, 0.3881], ["O", "4c", 0.1761, 0.7917, 0.2141], ["O", "4c", 0.1886, 0.5717, 0.0341], ["O", "4c", 0.1962, 0.2786, 0.0763]], "relaxed_in": "r²SCAN+U (U = 1.4 eV on Ti)", "starting_structure": "a calculated one from the Alexandria database"}, "values": {"refractive_index_at_long_wavelengths": 1.99, "electronic_permittivity": 3.97, "refractive_index_at_589_nm": 1.79, "refractive_index_at_589_nm_by_polarisation": {"at 44° from c": 1.6, "along b": 1.83, "at 21° from a": 1.93}, "birefringence_at_long_wavelengths": 0.101, "birefringence_at_589_nm": 0.335, "abbe_number": null, "onset_of_direct_absorption_at_1_per_μm_eV": 1.58, "onset_above_band_gap_eV": 0.0, "onset_of_direct_absorption_at_10_per_μm_eV": 1.59, "direct_absorption_at_589_nm_per_μm": 0, "efficiency_of_an_ideal_solar_cell_0.5_μm_thick_by_direct_absorption_percent": 11.8}, "ground_state": {"method": "r²SCAN+U", "program": "dft", "energy_above_hull_meV_per_atom": 14, "magnetic_order": "antiferromagnetic", "kind_of_order_is_decided_in_this_method": false}, "notes_on_the_results": {"notes": ["Every transition is moved up by 0.80 eV, which makes the least direct gap 1.58 eV, as in HSE06. That is also its band gap.", "The transition across r²SCAN+U's least direct gap is weak: its Kane energy 2|p|²/m is 0.03 eV, as a mean over polarisations. That is summed over the 2 transitions within about 0.03 eV of the lowest. No transition at that point up to 3.0 eV higher has a mean Kane energy of 1 eV. But absorption is strong just above that gap, so the transition across the least direct gap doesn't describe the edge.", "Up to 9 eV, the mean ε₂, smoothed, has peaks of 2.9 at 1.7 eV and 3.4 at 8.1 eV.", "The mean index rises by 0.4324 from 656 to 486 nm, for an Abbe number of 1.8, which doesn't count, since the crystal absorbs at or near those wavelengths.", "Sunlight (AM1.5G) offers 26.4 mA/cm² above the band gap of 1.58 eV, of which a film 500 nm thick on a mirror, with no reflection at its front, absorbs 10.3. With only the radiative loss of a perfect absorber with that gap, a film's efficiency would be 11.8%. That is as uncertain as the absorption near the edge.", "The shift exceeds the gap that it corrects, so the strength of the absorption near the edge is uncertain. Where that absorption is strong, the index is uncertain too, even at long wavelengths. In a magnet one shift for all transitions is crude, and those within an ion's own shell, which colour many such crystals, are missing.", "The remaining notes are on the crystal's structure and ground state.", "The crystal's relaxation began in space group R32 with 20 atoms in the primitive cell, and didn't keep that symmetry.", "Against the structure on which the magnetic orders were first compared, the lowest one's relaxation strains the crystal by up to 1.5% and shifts atoms by up to 0.10 Å."]}, "run_times": {"this_property": ["HSE06 single point with band energies (40 atoms, 18 k-points, bands at 5 k-points, spin-polarised): 3.2 min on 16 vCPUs (AMD EPYC).", "r²SCAN+U single point with independent-particle optics, 2 runs (40 atoms, 256 k-points, spin-polarised): 6.7 min (1 k-point for the optics, 89 empty bands) and 68 min (140 empty bands) on 16 vCPUs (AMD EPYC).", "Together these used 21 vCPU-hours."]}}